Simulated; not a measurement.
{"material": "amorphous Zr₀.₈Nb₀.₂O₂.₁ on GaN", "family": "amorphous insulators on GaN and silicon carbide", "design": {"channel": "GaN", "host": "Zr", "guest": "Nb", "share": 0.2, "nitrogen": 0}, "what": "one cell of amorphous Zr₀.₈Nb₀.₂O₂.₁", "formula": "Nb6Zr24O63", "method": "Quenched from the melt with the learned potential PET-MAD, which also gave the vibrations, and relaxed with its cell in r²SCAN (our DFT code). The gap with vibrations is from one snapshot, so its difference from the gap at rest is noisy. A gap is at Γ. It passes over one filled level for every 20 anions, and up to as many empty ones that are spread over fewer than ten atoms. The optical permittivity is from r²SCAN in VASP.", "check_against_measurements": {"summary": "Barriers for holes were compared with 18 photoemission values from three groups, mostly of simple oxides on GaN. A change of insulator within one group's values was 0.63 eV off, against 1.03 eV for predicting no change, but among the metal oxides alone it was hardly better than predicting no change. Barriers for electrons failed the same check (1.6 eV off, no better than no change), and oxynitrides, the interface's own dipole and the other properties are unchecked.", "properties": {"barrier for holes": {"bar": "missed, with an error in a change of 0.63 eV, where 0.5 was allowed and predicting no change gives 1.03", "least_change_taken_as_resolved": "0.65 eV"}}, "failed": {"barrier for electrons": "an error in a change of 1.63 eV, against a bar of 0.50 and 1.60 for predicting no change"}}, "known_limit": "Against 12 measured cases on GaN and SiC, ten of this method's conduction edges were within about 0.8 eV, as often high as low. MgO's was about 3 eV too low, and that of an oxide of Al and Ti 1.5 eV too high. So a change in the barrier for electrons between insulators was no better than predicting none.", "caveats": ["By our own rule, a cell is partly crystallised if its cations' strongest Bragg peak is over half a perfect crystal's. Glassy ones have 0.15 to 0.4 of it, and some lie between.", "The hybrid's gaps of these glasses can miss those of real films by about 2 eV either way. Silica's is 9.9 eV against a measured 8.9 (Afanas'ev and Stesmans, 2000), and MgO's barriers on GaN are 2.3 eV for holes and 0.1 for electrons, against a measured 1.2 and 2.8 (Supardan and colleagues, 2019)."], "quench_ps": 15.0, "partly_crystallised": false, "density_g_cm3": 4.884, "optical_permittivity_zz": 4.394, "gap_ev": {"r2scan": 4.194, "hse06": 5.288, "dielectric_dependent_pbe0": 5.851, "dielectric_dependent_pbe0_with_vibrations": 5.506}, "cations": {"Nb": {"anions_around": 5.833, "median_bond_angstrom": 1.994}, "Zr": {"anions_around": 6.042, "median_bond_angstrom": 2.11}}, "largest_force_left_ev_angstrom": 0.045, "structure_from_learned_potential": {"lattice_angstrom": [[10.809, 0.0, 0.0], [0.0, 10.809, 0.0], [0.0, 0.0, 10.809]], "sites_fractional": [["Zr", 0.9855, 0.3486, 0.668], ["O", 0.3774, 0.4807, 0.2016], ["Zr", 0.3045, 0.6537, 0.2323], ["Zr", 0.862, 0.5825, 0.4347], ["O", 0.2391, 0.4861, 0.5705], ["Nb", 0.8071, 0.7644, 0.2038], ["Zr", 0.8577, 0.0682, 0.694], ["Zr", 0.1093, 0.887, 0.1574], ["O", 0.6052, 0.304, 0.6004], ["Nb", 0.3588, 0.1163, 0.0314], ["O", 0.4881, 0.4016, 0.8356], ["O", 0.039, 0.9926, 0.3065], ["Zr", 0.9142, 0.8523, 0.9036], ["O", 0.8377, 0.6118, 0.1173], ["O", 0.5694, 0.3516, 0.1277], ["O", 0.4361, 0.793, 0.1891], ["O", 0.2561, 0.0042, 0.152], ["Zr", 0.7149, 0.3102, 0.4481], ["O", 0.2033, 0.1876, 0.9548], ["O", 0.1191, 0.7537, 0.549], ["Zr", 0.0074, 0.8536, 0.45], ["O", 0.8915, 0.4559, 0.7754], ["Nb", 0.3103, 0.4363, 0.7433], ["O", 0.6706, 0.8524, 0.134], ["O", 0.791, 0.713, 0.8977], ["O", 0.1682, 0.7145, 0.1054], ["O", 0.4571, 0.5317, 0.629], ["O", 0.1537, 0.3649, 0.75], ["Zr", 0.2794, 0.6769, 0.5789], ["Zr", 0.6675, 0.0552, 0.2579], ["O", 0.5647, 0.4359, 0.3662], ["Nb", 0.6914, 0.8599, 0.4837], ["O", 0.3986, 0.6449, 0.4168], ["Zr", 0.5364, 0.7562, 0.0336], ["O", 0.9868, 0.1837, 0.7767], ["O", 0.0807, 0.289, 0.2737], ["Zr", 0.1204, 0.31, 0.0824], ["Zr", 0.8863, 0.5553, 0.9304], ["O", 0.5602, 0.9321, 0.3791], ["Zr", 0.4169, 0.9412, 0.7616], ["O", 0.264, 0.6163, 0.7693], ["O", 0.9898, 0.9376, 0.7487], ["O", 0.599, 0.5794, 0.0522], ["O", 0.2779, 0.4375, 0.9336], ["O", 0.2245, 0.8246, 0.3126], ["O", 0.8486, 0.7611, 0.5219], ["O", 0.3164, 0.2669, 0.1313], ["O", 0.0575, 0.4771, 0.0181], ["O", 0.0259, 0.6833, 0.8863], ["O", 0.1077, 0.2353, 0.5208], ["Zr", 0.7135, 0.4704, 0.1697], ["Nb", 0.546, 0.5676, 0.4934], ["O", 0.7223, 0.5086, 0.5304], ["O", 0.3203, 0.3054, 0.4096], ["Zr", 0.2815, 0.169, 0.5559], ["O", 0.8164, 0.4239, 0.3216], ["O", 0.3731, 0.6399, 0.0168], ["O", 0.4735, 0.0816, 0.1839], ["O", 0.718, 0.1213, 0.0987], ["O", 0.8095, 0.168, 0.3368], ["O", 0.7124, 0.9743, 0.6051], ["O", 0.3731, 0.2839, 0.6728], ["Zr", 0.1279, 0.0552, 0.8383], ["O", 0.9581, 0.0191, 0.5277], ["O", 0.9913, 0.4631, 0.5072], ["O", 0.1652, 0.5615, 0.3179], ["O", 0.6008, 0.7284, 0.5466], ["O", 0.241, 0.0447, 0.6922], ["O", 0.7128, 0.6533, 0.318], ["O", 0.5854, 0.1986, 0.3599], ["O", 0.3118, 0.9865, 0.9122], ["O", 0.7972, 0.3917, 0.0201], ["Zr", 0.4498, 0.4586, 0.0214], ["Zr", 0.4478, 0.302, 0.2737], ["O", 0.7193, 0.2143, 0.7994], ["O", 0.3752, 0.8194, 0.6371], ["O", 0.3242, 0.0458, 0.4357], ["Zr", 0.9835, 0.1508, 0.3893], ["O", 0.9214, 0.8552, 0.1018], ["Zr", 0.3761, 0.9443, 0.2942], ["Zr", 0.185, 0.609, 0.9484], ["O", 0.8192, 0.0172, 0.8816], ["Nb", 0.5529, 0.2465, 0.7512], ["O", 0.0854, 0.9324, 0.9703], ["O", 0.9552, 0.728, 0.3147], ["O", 0.4803, 0.1737, 0.9296], ["O", 0.9816, 0.2013, 0.0455], ["Zr", 0.1589, 0.4122, 0.4124], ["O", 0.7908, 0.9117, 0.3359], ["O", 0.8574, 0.2388, 0.5653], ["O", 0.5028, 0.0876, 0.6922], ["Zr", 0.8137, 0.1964, 0.9713], ["O", 0.5214, 0.8457, 0.8799]]}, "structure_after_r2scan": {"lattice_angstrom": [[11.037, 0.214, -0.263], [0.214, 10.699, -0.017], [-0.263, -0.017, 10.822]], "sites_fractional": [["Zr", 0.9837, 0.3459, 0.6649], ["O", 0.3792, 0.4969, 0.1786], ["Zr", 0.3025, 0.6544, 0.2571], ["Zr", 0.8485, 0.5777, 0.4379], ["O", 0.2363, 0.4953, 0.5682], ["Nb", 0.817, 0.7594, 0.201], ["Zr", 0.8565, 0.0706, 0.6931], ["Zr", 0.1143, 0.8925, 0.1612], ["O", 0.5979, 0.3077, 0.5943], ["Nb", 0.3572, 0.1102, 0.0271], ["O", 0.5033, 0.3901, 0.8397], ["O", 0.0308, 0.9862, 0.313], ["Zr", 0.9212, 0.8498, 0.9046], ["O", 0.8528, 0.605, 0.1149], ["O", 0.5727, 0.3677, 0.1315], ["O", 0.4365, 0.7814, 0.1994], ["O", 0.2499, 0.0148, 0.1578], ["Zr", 0.7033, 0.304, 0.4428], ["O", 0.1962, 0.1846, 0.9558], ["O", 0.1233, 0.7694, 0.5461], ["Zr", 0.989, 0.8529, 0.4568], ["O", 0.8958, 0.4558, 0.772], ["Nb", 0.3008, 0.438, 0.7412], ["O", 0.6772, 0.8553, 0.1384], ["O", 0.8049, 0.7118, 0.8919], ["O", 0.1842, 0.7181, 0.1085], ["O", 0.452, 0.5434, 0.6537], ["O", 0.1536, 0.3642, 0.7435], ["Zr", 0.2802, 0.6882, 0.5937], ["Zr", 0.6673, 0.0488, 0.2455], ["O", 0.5457, 0.4433, 0.3843], ["Nb", 0.6878, 0.8616, 0.4847], ["O", 0.3912, 0.6449, 0.4363], ["Zr", 0.5283, 0.7688, 0.0393], ["O", 0.9858, 0.1835, 0.7754], ["O", 0.0727, 0.2831, 0.2782], ["Zr", 0.1186, 0.2989, 0.0918], ["Zr", 0.8993, 0.5522, 0.9295], ["O", 0.5648, 0.9383, 0.3746], ["Zr", 0.4198, 0.9575, 0.7744], ["O", 0.2462, 0.6195, 0.7685], ["O", 0.9899, 0.9336, 0.7488], ["O", 0.6095, 0.5946, 0.0483], ["O", 0.2936, 0.4417, 0.9253], ["O", 0.2334, 0.8302, 0.3132], ["O", 0.8416, 0.755, 0.5282], ["O", 0.3181, 0.2597, 0.1358], ["O", 0.0727, 0.4681, 0.0169], ["O", 0.0334, 0.6807, 0.8925], ["O", 0.1098, 0.2299, 0.5202], ["Zr", 0.7233, 0.4738, 0.1601], ["Nb", 0.5414, 0.5629, 0.5195], ["O", 0.7173, 0.5075, 0.5359], ["O", 0.3163, 0.304, 0.4054], ["Zr", 0.2904, 0.1618, 0.5565], ["O", 0.8016, 0.4121, 0.3263], ["O", 0.3873, 0.656, 0.98], ["O", 0.4792, 0.0465, 0.156], ["O", 0.7188, 0.1285, 0.0956], ["O", 0.7999, 0.1568, 0.3423], ["O", 0.7125, 0.9778, 0.6053], ["O", 0.373, 0.2949, 0.6642], ["Zr", 0.1257, 0.0496, 0.8379], ["O", 0.9516, 0.0233, 0.5308], ["O", 0.9887, 0.4627, 0.5047], ["O", 0.1703, 0.5436, 0.3055], ["O", 0.5977, 0.7297, 0.5379], ["O", 0.2423, 0.0548, 0.6998], ["O", 0.7206, 0.6427, 0.2991], ["O", 0.5755, 0.2026, 0.3354], ["O", 0.3047, 0.9717, 0.9211], ["O", 0.8011, 0.3924, 0.0116], ["Zr", 0.4662, 0.4766, 0.0074], ["Zr", 0.4387, 0.3272, 0.2731], ["O", 0.7138, 0.2065, 0.7944], ["O", 0.3787, 0.8217, 0.6625], ["O", 0.3333, 0.0372, 0.4385], ["Zr", 0.9778, 0.1508, 0.3902], ["O", 0.9287, 0.8478, 0.1059], ["Zr", 0.38, 0.9452, 0.2895], ["Zr", 0.1955, 0.6103, 0.9535], ["O", 0.8279, 0.019, 0.8814], ["Nb", 0.5499, 0.2444, 0.7415], ["O", 0.0833, 0.9348, 0.9757], ["O", 0.9502, 0.7138, 0.3267], ["O", 0.4601, 0.1535, 0.9062], ["O", 0.9801, 0.1952, 0.0494], ["Zr", 0.1536, 0.4082, 0.4177], ["O", 0.791, 0.9033, 0.3422], ["O", 0.8514, 0.2434, 0.5643], ["O", 0.4878, 0.0915, 0.6688], ["Zr", 0.8144, 0.1949, 0.9707], ["O", 0.5364, 0.8725, 0.8934]]}, "run_times": ["r²SCAN and HSE06 on the channel's crystal in our DFT code (4 atoms): 11 s on 16 vCPUs (Intel Xeon).", "melt, quench and vibrations of the glass with PET-MAD, 6 runs (93 atoms): 754 to 887 s each on 4 vCPUs (Intel Xeon).", "r²SCAN relaxation of the glass in our DFT code, 6 runs (93 atoms): 118 to 529 s each on 16 vCPUs (AMD EPYC, Intel Xeon).", "levels of the glass in our DFT code, once with HSE06 and twice with dielectric-dependent PBE0, 6 runs (93 atoms): 171 to 803 s each on 16 vCPUs (AMD EPYC, Intel Xeon).", "melt and quench of the insulator on the channel with PET-MAD, 10 runs (270 atoms): 630 to 1,645 s each on 16 vCPUs (AMD EPYC, Intel Xeon).", "r²SCAN relaxation of the stack in our DFT code, 10 runs (360 atoms): 341 to 605 s each on 16 vCPUs (AMD EPYC, Intel Xeon)."]}